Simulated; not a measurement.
{"formula": "Sr2V0.625Sn0.375O4", "space_group": "I4/mmm", "property": "random alloy", "of": {"alloy": "Sr2V1-xSnxO4", "x": 0.375}, "method": {"name": "r²SCAN+U (U = 1 eV on V) on a special quasirandom cell of 112 atoms, at 0 K and without the entropy of mixing; the gap is HSE06's without spin–orbit coupling, from that cell's highest filled level to its lowest empty one", "program": "The DFT code, and icet 4.0 for the arrangement", "known_error": "In our tests on seven magnetic oxides of Ti or V, HSE06's gap was 0.9 to 2.2 eV wider than the measured one."}, "notes": ["The gap is that of one small arrangement, whose outermost levels may lie on a few atoms, so it can differ in a larger cell.", "In our tests two codes' mixing energies differed by up to 1.3 meV per atom, which here would be 0.04 eV in the interaction parameter.", "HSE06 can hold up the moments of an open d shell, and open a false gap in a compound that is really a metal, or make a real gap far too wide.", "r²SCAN+U can choose the wrong magnetic order for an end member, or give one to a crystal that really has none.", "The distances are means over each shared site's 6 nearest atoms."], "caution": "Some of these results are doubtful; see the notes after them.", "values": {"band_gap_eV": 2.69, "mixing_energy_meV_per_atom": 7.3, "interaction_parameter_eV_per_shared_site": 0.219, "formation_energy_eV_per_atom": -2.895, "net_spin_moment_μB_per_atom": 0.0, "mean_sizes_of_spin_moments_in_atomic_spheres_μB": {"V": 0.78}, "density_g_per_cm3": 5.38, "volume_Å3_per_atom": 13.92, "volume_above_vegards_law_percent": 0.1, "mean_nearest_neighbour_distances_Å": {"V–O": 1.94, "Sn–O": 2.03}}, "structure": {"cell": {"a": 3.964, "c": 12.4}, "sites": [["Sr", "4e", 0, 0, 0.3574], [{"V": 0.625, "Sn": 0.375}, "2a", 0, 0, 0], ["O", "4c", 0, 0.5, 0], ["O", "4e", 0, 0, 0.1581]], "relaxed_in": "r²SCAN+U", "starting_structure": "one between the relaxed Sr2VO4 and Sr2SnO4, both begun in the structure of Sr2VO4, which is a measured one from the Crystallography Open Database"}, "ground_state": {"method": "r²SCAN+U", "program": "dft", "energy_above_hull_meV_per_atom": 21}, "notes_on_the_results": {"notes": ["By a learned potential, Sr2SnO4 would distort in this structure and gain 12 meV per atom. Its energy and volume leave that out, while the alloy's cell was free to distort, so the mixing energy may be too low, and the departure from Vegard's law may be the distortion's.", "Among measured and predicted phases the hull is of Sr3V2O8 (R-3m), Sr2SnO4 (P4_2/ncm), SrO (Fm-3m) and Sn, and lies 14 meV per atom below the end members in this structure, from which the mixing energy is taken.", "The cell's spins were started in the antiferromagnetic order that was found for Sr2VO4, with its ions' orbitals filled as in the end members. No other start was tried, so a lower state may exist, and a real alloy's spins may be disordered. The mixing energy is taken from each end member's own lowest state, which for Sr2SnO4 has no moments.", "A U can give moments to a compound with one d electron that really has none, as it does the metal SrVO₃, and VO₂, whose ions really pair. An end member here has similarly small moments, so the alloy's values may share that doubt.", "The structure is the supercell's average, in Sr2VO4's symmetry, and the atoms lie up to 0.19 Å from its sites. A learned potential took the relaxation's first steps, and DFT finished it.", "The formation energy is relative to fcc Sr (ferromagnetic in r²SCAN, unlike the real metal; the moments lower that metal by about 8 meV per Sr atom), grey Sn, V's fitted energy and O₂'s fitted energy."]}, "run_times": {"this_property": ["r²SCAN+U single point, 20 runs: from 5 s (7 atoms, 100 k-points, spin-polarised) to 1.9 min (14 atoms, 256 k-points, spin-polarised) on 4 vCPUs, summing to 7.6 min.", "r²SCAN+U single point (14 atoms, 144 k-points, spin-polarised, light settings): 7 s on 16 vCPUs (AMD EPYC).", "r²SCAN+U single point (14 atoms, 50 k-points, spin-polarised): 3 s on one H100 GPU.", "r²SCAN+U single point (112 atoms, 48 k-points, spin-polarised): 11 min on 32 vCPUs (AMD EPYC).", "r²SCAN+U search for the lowest filling of the orbitals, 5 runs (spin-polarised, light settings): from 4 s to 21 min (both of those: 14 atoms, 3×3×3 k-mesh) on 4 vCPUs, summing to 27 min.", "r²SCAN+U relaxation, 2 runs (spin-polarised): 24 s (7 atoms, 243 k-points, 7 steps) and 77 s (14 atoms, 120 k-points, 16 steps) on 4 vCPUs (Intel Xeon).", "r²SCAN+U relaxation, 2 runs (14 atoms, spin-polarised): 4 s (120 k-points, 3 steps) and 4 s (200 k-points, 6 steps) on one H100 GPU.", "r²SCAN+U relaxation, 3 runs (spin-polarised): from 17 s (14 atoms, 200 k-points, 2 steps) to 11 min (112 atoms, 18 k-points, 6 steps) on 16 vCPUs (AMD EPYC), summing to 12 min.", "r²SCAN+U single point (14 atoms, 48 k-points, spin-polarised): 49 s on 4 vCPUs (Intel Xeon Platinum 8375C).", "r²SCAN+U single point with band energies, 3 runs (14 atoms, 200 k-points, spin-polarised): from 22 s (bands at 17 k-points) to 68 s (bands at 128 k-points) on 4 vCPUs (Intel Xeon), summing to 2.1 min.", "r²SCAN+U single point with band energies, 2 runs (112 atoms, 48 k-points, spin-polarised): 11 min (bands at 37 k-points) and 15 min (bands at 53 k-points) on 32 vCPUs (AMD EPYC).", "The learned potential PET-MAD, first guess at the structure, which DFT may not use (7 atoms): 12 s on 4 vCPUs (AMD EPYC).", "r²SCAN single point, 3 runs (7 atoms): from 7 s (100 k-points, spin-polarised) to 9 s (400 k-points) on 4 vCPUs (AMD EPYC), summing to 23 s.", "r²SCAN relaxation, 2 runs (7 atoms): 8 s (75 k-points, 7 steps) and 9 s (100 k-points, 5 steps) on 4 vCPUs (AMD EPYC).", "r²SCAN single point with band energies, 2 runs (7 atoms, 400 k-points): 7 s (bands at 7 k-points) and 12 s (bands at 60 k-points) on 4 vCPUs (AMD EPYC).", "The learned potential PET-OMat, relaxations of the shaken end members, with the choice of their supercell (112 atoms): 57 s on 4 vCPUs (Intel Xeon).", "icet and the learned potential PET-OMat, search for a special quasirandom structure, and its relaxation to start DFT from (112 atoms): 44 s on 4 vCPUs (Intel Xeon).", "HSE06 single point with band energies (112 atoms, 4 k-points, bands at 2 k-points, spin-polarised): 8.1 min on 32 vCPUs (AMD EPYC).", "Together these used 31 vCPU-hours and 11 s of an H100.", "Its runs, timed or not, include those on its pure end members."]}}